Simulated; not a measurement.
{"formula": "Mo2O4(P2O7)", "space_group": "Pnma", "property": "point defect", "of": {"defect": "interstitial H"}, "method": {"name": "r²SCAN supercell at one k-point, searched from several starting structures in PBEsol, corrected for its size, and set against HSE06's band edges", "program": "VASP 6.6.1, with our DFT code for the band edges and the permittivity, and pydefect 0.10.1 for the correction"}, "notes": ["Charges from +1 to −1 were calculated, in a supercell of 120 atoms whose images lie 12.4 Å apart. There, at one mean-value k-point, away from Γ, VASP relaxed eleven defect structures with PBEsol, and then, with r²SCAN, the best at each charge that the defect held. A relaxation stops, often at its first step in the second functional, once it is predicted to gain under 4 meV more in the first or 8 meV in the second, and that gain is counted. One that runs out of steps may have up to 50 meV left. The size correction (after Kumagai and Oba) uses a static permittivity of 5.9 to 10.5 by axis.", "Only its likeliest places were calculated, so a lower one may have been missed. Only the nearest neighbours are listed, so longer bonds may be left out. In such a compound of Mo, HSE06's gap may be too wide as well as too narrow, and the levels' depths err with it. The edges' error also passes into the formation energies of charged states, and of those with a shallow or localised carrier.", "The remaining notes are on the crystal's structure and ground state.", "A real form can lie above another if it is made at high pressure or temperature. DFT can also misrank two forms, as r²SCAN puts rutile above anatase, and hcp Co above bcc.", "In a wide-gap oxide of Ti, V, Nb, Ta, Mo or W, the gap in r²SCAN is typically 0 to 15% below the measured edge of absorption, by our tests."], "caution": "Some of these results are doubtful; see the notes after them.", "values": {"host_band_gap_eV": 4.22, "stable_charges": [1, 0], "transition_levels": [{"charges": "+1/0", "above_valence_band_eV": 3.25, "below_conduction_band_eV": 0.96}], "formation_energy_with_fermi_level_at_valence_band_top_eV": {"+1": -2.21, "0": 1.05}, "formation_energy_with_fermi_level_in_mid_gap_eV": -0.1, "growth_for_these_energies": {"favours_the_defect": "most", "chemical_potentials_from_elements_at_0_K_eV": {"H": -1.11}, "in_equilibrium_with": ["solid Mo₃O₆(P₂O₇) (structure by analogy)", "solid MoO₂(HPO₄)·H₂O from the Materials Project", "solid Mo₂O₂(PO₄)(P₂O₇) from the Materials Project"]}, "unpaired_electrons": {"+1": 0, "0": 1}, "capture_of_a_carrier": {"charge_before": 0, "captures": "hole", "zero_phonon_line_eV": 3.25, "relaxation_energy_eV": 0.77, "mean_phonon_energy_meV": 111, "huang_rhys_factor": null, "classical_barrier_to_nonradiative_capture_eV": 2.0, "emission_peak_if_radiative_eV": 2.48, "emission_width_at_300_K_eV": 0.7}}, "structure": {"cell": {"a": 12.681, "b": 6.315, "c": 10.621}, "sites": [["Mo", "4c", -0.0005, 0.25, 0.2231], ["Mo", "4c", 0.2498, 0.25, 0.4778], ["P", "4c", 0.0306, 0.25, 0.6883], ["P", "4c", 0.3436, 0.25, 0.9861], ["O", "4c", 0.046, 0.25, 0.0758], ["O", "4c", 0.107, 0.25, 0.5806], ["O", "4c", 0.112, 0.25, 0.3145], ["O", "4c", 0.3299, 0.25, 0.6019], ["O", "4c", 0.3363, 0.25, 0.3516], ["O", "4c", 0.4101, 0.25, 0.1006], ["O", "4c", 0.414, 0.25, 0.8633], ["O", "8d", 0.037, 0.0547, 0.7719], ["O", "8d", 0.2265, 0.5558, 0.4703]], "relaxed_in": "r²SCAN", "starting_structure": "a measured one from the Crystallography Open Database"}, "ground_state": {"method": "r²SCAN", "program": "our DFT code", "energy_above_hull_meV_per_atom": 17, "magnetic_order": "none"}, "notes_on_the_results": {"notes": ["Aligned by the mean electrostatic potential, HSE06's valence-band top lies 0.76 eV below r²SCAN's, and its conduction-band bottom 0.35 eV above r²SCAN's, whose gap is 3.10 eV with the supercell's settings. Unless it is said below, a deep level stays put while those edges move, so its depth changes by that edge's shift.", "At a charge of +1, it has 1 O at 1.01 Å. At a charge of 0, with one unpaired electron and 72% of the atoms' spin on one Mo, it has 1 O at 0.98 Å.", "From H₂ gas at 1000 K and 1 bar, whatever else that would form, H⁺ costs −2.61 eV with the Fermi level at the valence-band top.", "At a charge of 0 the defect can capture a hole from the valence-band top, which frees 3.25 eV. The atoms then move, by 2.5 amu^½ Å in mass-weighted distance, and give 0.77 eV to phonons, so the emission peaks at 2.48 eV. Of that relaxation, 0.27 eV is the correction for the cell's size, mostly for the ions' polarisation beyond it. The motion and its forces are only those within the cell. By the forces that set off that motion, the phonons' mean energy is 111 meV, and so the Huang–Rhys factor is 6.9. That makes the band 0.69 eV wide at half its height in the cold, and 0.70 eV at 300 K. The two states' parabolas cross 2.0 eV up, which is the classical barrier to capture without light. Any error in HSE06's gap passes into these energies. Stiff modes rule the phonons' mean energy, and far softer ones the atoms' motion, so that Huang–Rhys factor can't be trusted. The hole is taken from its band's edge, though by this method it first traps itself in this crystal, by 0.82 eV, which would lower the zero-phonon line by as much. In our tests in GaN, this method's emission peaks were 0.15 to 0.9 eV too low.", "With the Fermi level at the valence-band top, the formation energy is 6.28 eV at a charge of −1. By these runs that charge is never stable, and in a larger cell the defect may not keep it.", "H₂ and O₂ are taken as no richer than at 1000 K and 1 bar, and all else is at 0 K. Steam and hydrogen's other gaseous compounds are counted only as solids at 0 K, so in a crystal that hydrogen reduces easily the true formation energy is higher. With the Fermi level less than 2.21 eV above the valence-band top its energy is below zero, so it would form until it had pushed the Fermi level back.", "The remaining notes are on the crystal's structure and ground state.", "The crystal lies 17 meV per atom above another structure of this formula, one built by analogy with a form of W₂P₂O₁₁, in space group Pnma too but with its atoms arranged differently."], "on_the_method": {"known_error": "This sort of defect wasn't checked systematically, but donors' levels deeper than 0.1 eV were 0.4 eV from measured ones on average, and anion vacancies' 0.6 eV; formation energies were 0.5 eV off for Schottky and Frenkel pairs, nearly all in halides, and a like calculation of neutral oxygen vacancies was 0.8 eV off."}}, "run_times": {"this_property": ["Our DFT code, r²SCAN single point (60 atoms, 12 k-points): 30 s on 4 vCPUs (AMD EPYC).", "Our DFT code, HSE06 single point with band energies (60 atoms, 12 k-points, bands at 2 k-points): 5.6 min on 32 vCPUs (AMD EPYC).", "Our DFT code, r²SCAN single point with band energies (60 atoms, 45 k-points, bands at 4 k-points): 19 s on 16 vCPUs (AMD EPYC).", "Our DFT code, r²SCAN DFPT Γ-point phonons, permittivity and Born charges with their ground state (60 atoms, 12 k-points, further k-points of its own for the field's response): 3.7 min on 16 vCPUs (AMD EPYC).", "pydefect, finite-size charge corrections, 13 runs: 2 to 3 s each on 4 vCPUs (AMD EPYC), summing to 36 s.", "Its runs, timed or not, include those on the perfect crystal, and any on an element, but not those behind its hull of competing phases."]}}